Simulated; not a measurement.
{"title": "CF₄ breaking the last Si–N back bond of (*N)SiF₃, on β-Si₃N₄(0001) with 6.0 NH₂ and 6.0 NH per nm² (after 2 HF)", "sort": "cleavage of the last back bond", "process": "chemical etching, by neutral molecules or atoms in a vacuum, with no ions, light or solvent", "equation": "(*N)SiF₃ + CF₄(g) → *N(CF₃) + SiF₄(g)", "notation": "A star marks an atom that is bound to the rest of the solid, a dot a dangling bond, and (g) one molecule or atom in the gas.", "surface": "β-Si₃N₄(0001) with 6.0 NH₂ and 6.0 NH per nm². On the reacting Si atom, F took the place of NH₂. The surface had already been through (*N)₂(*NH)SiF + HF(g) → (*N)₂SiF₂···*NH₂. Then came (*N)₂SiF₂ + HF(g) → (*N)SiF₃ + *NH. Each earlier step gave the lowest such product that a search found, whatever its barrier. In the form from which the energies count, the reacting atom also has a dative bond (Si85–N148), which the step's equation leaves out.", "molecules": ["CF₄, carbon tetrafluoride"], "series": [{"series": "A molecule breaks one of a surface atom's bonds (the proton's relay: none; the surface: β-Si₃N₄(0001) with 6.0 NH₂ and 6.0 NH per nm²; the site: 1; the bond: to *N (a back bond); the atom's end groups: F₃; the atom's bonds to the solid: 1; the earlier steps: 2 × HF)", "what_changes": "the etchant", "here": "CF₄"}, {"series": "A molecule breaks one of a surface atom's bonds (the etchant: CF₄; the proton's relay: none; the atom's end groups: F₃; the atom's bonds to the solid: 1; the earlier steps: 2 × HF; the kind of bond: one to the solid)", "what_changes": "the surface and its site", "here": "β-Si₃N₄(0001) with 6.0 NH₂ and 6.0 NH per nm²; site 1; (*N)SiF₃; bond to *N (a back bond)"}, {"series": "A molecule breaks one of a surface atom's bonds (the etchant: CF₄; the proton's relay: none; the surface: β-Si₃N₄(0001) with 6.0 NH₂ and 6.0 NH per nm²; the site: 1; the atom's end groups at first: F; the kind of bond: one to the solid; the earlier steps' gas: HF)", "what_changes": "the number of earlier steps on that atom", "here": "2, (*N)SiF₃, bond to *N (a back bond)"}], "method": {"slab": "The slab was cut from the bulk crystal, with five atomic planes. Its lowest layers are held at the bulk's places, and their cut bonds are capped with H. Its top was annealed with the learned potential PET-MAD-S 1.6, and r²SCAN+rVV10 then chose among several forms. For this record DFT relaxed all but the 60 held atoms of the slab's 161 (Si₄₅N₆₈H₄₅F₃), in a periodic cell of 13.16 by 13.16 Å at 120° (1.50 nm²) that is 25 Å high.", "dft": "Plane-wave PAW DFT, with a cutoff of 570 eV (around which the plane waves fade out), the Γ point alone, Gaussian smearing of 0.01 eV and a dipole correction. Each gas is one molecule in a box, at the same cutoff. Structures were converged on r²SCAN+rVV10's own forces, to 0.03 eV/Å unless a doubt says otherwise, by our optimiser, in which a learned potential only chooses the next point. Each energy is then a single point with a search for lower electronic states, magnetic ones included. The values in HSE06-D3(BJ), rev-vdW-DF2, RPBE and ωB97M-V are such single points on r²SCAN+rVV10's structures, and not those methods' own minima or saddles. RPBE has no dispersion term, so can put a state that dispersion binds, as it does a large adsorbed molecule, far too high.", "search": "Paths were searched with the potential PET-MAD (PET-MAD-S 1.6, learned from r²SCAN without spin), with D3(BJ) added. From 1 choice of reacting atoms it relaxed 296 poses with the bonds half made, tried to climb from 18 of them to saddles, and drove the bonds from 30 other starts, and found 16 paths, repeats included. 3 of the lowest paths were then tried in DFT. A path, or another reaction altogether, may exist. Beside those counts, a second search from 27 new starts, with another learned potential, offered DFT one further path. The lowest product was also sought by a second search, from new starts.", "zero_point_terms": "They are harmonic, from the vibrations of 13 atoms at and around the reacting bonds, with all the others held.", "warnings": "The optimiser's points go through the program's interface for dynamics, which can warn of a trajectory's energy whenever the search jumps to an unrelated structure. A real change of electronic state at a given structure shows against its single point, and is then listed as a doubt."}, "known_errors": ["Where 17 saddles from the same search were set against experiments, mostly for small molecules on silicon and metals, r²SCAN+rVV10's energy from the gas was off by 0.38 eV on average (70% of their mean size), and too low in 16. Against seven measured activation energies of eliminations from silanes, halodisilanes and germanes in the gas, r²SCAN+rVV10 with zero-point terms was off by 0.18 eV on average (8%), and missed our mark on the changes between like reactions (0.28 eV off, or about 100% of their mean size). On those molecules ωB97M-V (7%) and CCSD(T) (5%) met our marks. The highest step of one atom's removal didn't predict the measured activation energies of eight whole etches of Si and SiO₂, and missed our mark. Three of those, all by halogens or their atoms, had a stage for which no path to a stable product was found, and the other five were off by 0.8 eV on average (about 80%).", "In a random 44 steps with a whole barrier, a harder search from another seed moved that by a mean 0.04 eV (3%), and lowered no highest saddle by over 0.05 eV, but in two it found only a barrier 0.3 or 0.5 eV (5 or 48%) higher. Of eight with a partial or stray path, it lowered one by 1.05 eV (75% of those barriers' mean). Of 11 with no barrier, it gave a saddle in one. ", "Energies are electronic ones, extrapolated to no smearing, with no zero-point, thermal or entropy terms and no spin–orbit coupling. They hold for this slab and coverage, and the slab's size wasn't varied for this case.", "A surface that earlier steps prepared may not be in its lowest form. "], "doubts": ["The crystal's own narrow channels run straight through the slab, to its held back."], "reacting_bonds": {"mechanism_searched": "The reacting Si atom gains F, and the N atom from which it parts gains CF₃.", "where_the_product's_search_began": "directly", "bonds_to_form": ["Si85–F163", "N94–C162"], "bonds_to_break": ["F163–C162", "Si85–N94"]}, "outcome": "No path for this step was found, so the barrier is unknown. The search ended thus: “The search hadn't ended after 540 DFT calculations.” The product is the lowest that a separate search with the potential found, relaxed by DFT.", "values": [{"quantity": "barrier", "definition": "No path was found.", "eV": null}, {"quantity": "adsorption energy", "definition": "The energy of the adsorbed complex less that of the reactants apart. It's negative where the gas binds, before it reacts. Only places near the reacting sites were searched.", "eV": {"r²SCAN+rVV10": -0.22, "HSE06-D3(BJ)": -0.14, "rev-vdW-DF2": -0.14, "RPBE": 0.15, "ωB97M-V": -0.2}, "agreement": "The slab's 4 methods with dispersion agree on the sign, and span 0.08 eV, or 36% of r²SCAN+rVV10's value. RPBE, without dispersion, has the opposite sign to r²SCAN+rVV10.", "zero_point_term_to_add_eV": {"r²SCAN+rVV10": 0.02}}, {"quantity": "reaction energy", "definition": "The energy of the products apart less that of the reactants apart. It's negative where the step releases energy.", "eV": {"r²SCAN+rVV10": -0.31, "HSE06-D3(BJ)": -0.06, "rev-vdW-DF2": -0.35, "RPBE": -0.3, "ωB97M-V": -0.27}, "agreement": "The slab's 4 methods with dispersion agree on the sign, and span 0.29 eV, or 94% of r²SCAN+rVV10's value. RPBE, without dispersion, has the same sign as r²SCAN+rVV10.", "zero_point_term_to_add_eV": {"r²SCAN+rVV10": -0.02}}], "notes": ["The search met a form of the surface 0.13 eV below the one that it began from, and energies count from the lower. A state that doesn't share that form may be too high by about as much."], "states": {"about": "All of these are r²SCAN+rVV10's, unless a key names another method. An atom's number is its place in the cell, and a bonded neighbour is any atom within about 1.3 times the sum of the covalent radii, which at a saddle can be a mere contact. Energies count from the surface before the step, with any arriving gas far away. A slab's gap and edges are those of the whole thin slab at its k-points, surface states and underside included, so they aren't the material's own. Where a molecule has no bound empty level, its LUMO is a state of its box. The dipole is the whole cell's, and is positive where its positive end is on top.", "in_order": [{"state": "the surface before the step", "is": "a minimum", "lengths_Å": {"Si85–N94": 1.74}, "bonded_neighbours_Å": {"Si85": "F157 1.61, F160 1.61, F158 1.64, N94 1.74, N148 2.07", "N94": "Si91 1.72, Si85 1.74, Si88 1.74"}, "bader_charges_e": {"Si85": 3.33, "N94": -2.38}, "gap_eV": {"r²SCAN+rVV10": 4.08, "HSE06-D3(BJ)": 4.63}, "band_edges_from_the_vacuum_eV": {"r²SCAN+rVV10": {"highest_filled": -4.98, "lowest_empty": -0.9}, "HSE06-D3(BJ)": {"highest_filled": -5.58, "lowest_empty": -0.96}}, "dipole_e_Å": 0.17}, {"state": "the arriving gas", "is": "a molecule of CF₄", "lengths_Å": {"F163–C162": 1.32}, "bonded_neighbours_Å": {"C162": "F164 1.32, F163 1.32, F166 1.32, F165 1.32", "F163": "C162 1.32"}, "bader_charges_e": {"C162": 2.66, "F163": -0.66}, "homo_lumo_gap_eV": {"r²SCAN+rVV10": 10.81, "HSE06-D3(BJ)": 11.9}}, {"state": "the adsorbed complex", "is": "a minimum off the path, the lowest that was found with the gas whole, which may lie at another site", "energy_eV": -0.22, "lengths_Å": {"F163–C162": 1.33, "F163–H154": 2.48, "F163–H137": 2.49}, "bonded_neighbours_Å": {"H137": "N133 1.01", "H154": "N148 1.01", "C162": "F165 1.32, F166 1.32, F164 1.33, F163 1.33", "F163": "C162 1.33"}, "bader_charges_e": {"H137": 0.4, "H154": 0.41, "C162": 2.66, "F163": -0.67, "sum over the atoms from the gas": -0.02}, "gap_eV": {"r²SCAN+rVV10": 4.08, "HSE06-D3(BJ)": 4.63}, "dipole_e_Å": 0.17}, {"state": "the surface after the step", "is": "a minimum", "lengths_Å": {"N94–C162": 1.38}, "bonded_neighbours_Å": {"N94": "C162 1.38, Si91 1.81, Si88 1.82", "C162": "F166 1.35, F164 1.37, F165 1.40, N94 1.38"}, "bader_charges_e": {"N94": -1.79, "C162": 2.13}, "gap_eV": {"r²SCAN+rVV10": 4.03, "HSE06-D3(BJ)": 4.53}, "band_edges_from_the_vacuum_eV": {"r²SCAN+rVV10": {"highest_filled": -4.66, "lowest_empty": -0.63}, "HSE06-D3(BJ)": {"highest_filled": -5.26, "lowest_empty": -0.73}}, "dipole_e_Å": 0.44}, {"state": "the leaving gas", "is": "a molecule of SiF₄", "lengths_Å": {"Si85–F163": 1.56}, "bonded_neighbours_Å": {"Si85": "F160 1.56, F163 1.56, F158 1.56, F157 1.56", "F163": "Si85 1.56"}, "bader_charges_e": {"Si85": 3.4, "F163": -0.85}, "homo_lumo_gap_eV": {"r²SCAN+rVV10": 10.51, "HSE06-D3(BJ)": 11.53}}]}, "structures": {"about": "Positions in Å of the reacting groups and the atoms that hold them, with the vacuum along +z. The minima and saddles are r²SCAN+rVV10's. The slab is periodic in its plane, so two bonded atoms may be printed a cell apart.", "the surface before the step": "Si85 1.73 3.57 15.07; Si88 3.98 4.02 13.10; Si91 1.18 5.15 12.97; N94 2.28 3.93 13.47; N148 0.28 4.93 14.51; F157 0.54 2.61 15.58; F158 2.90 2.47 15.42; F160 2.14 4.61 16.23", "the surface after the step": "Si88 4.01 4.06 13.11; Si91 1.13 5.22 13.11; N94 2.28 3.94 13.66; N148 0.06 5.31 14.44; C162 2.17 3.42 14.92; F164 3.13 2.51 15.24; F165 2.29 4.36 15.95; F166 1.01 2.79 15.23"}, "run_times": ["r²SCAN+rVV10 relaxation, with the learned potential PET-MAD choosing the steps, 23 runs (157 to 166 atoms): 32 to 209 s each on 16 vCPUs (AMD EPYC, Intel Xeon).", "r²SCAN+rVV10 single point, with a search for lower electronic states, 23 runs (157 to 166 atoms): 46 to 284 s each on 16 vCPUs (AMD EPYC, AMD EPYC 9R45, Intel Xeon, Intel Xeon 6975P-C).", "search for the lowest product with the learned potential PET-MAD and D3(BJ), 4 runs (159 to 166 atoms): 512 to 705 s each on 16 vCPUs (AMD EPYC).", "r²SCAN+rVV10 relaxation of a molecule in the DFT code, with the learned potential PET-MAD choosing the steps, 4 runs (2 to 5 atoms): 11 to 54 s each on 8 vCPUs (AMD EPYC, Intel Xeon).", "r²SCAN+rVV10 single point of a molecule in the DFT code, with a search for lower electronic states, 4 runs (2 to 5 atoms): 16 to 35 s each on 8 vCPUs (AMD EPYC, Intel Xeon).", "relaxations with the learned potential PET-MAD and D3(BJ) (161 atoms): 1,109 s on 8 vCPUs (AMD EPYC).", "search for the step's paths with the learned potential PET-MAD and D3(BJ), 2 runs (166 atoms): 8,045 to 13,262 s each on 16 vCPUs (AMD EPYC).", "starts for a second search with the learned potential PET-MAD and D3(BJ), 2 runs (166 atoms): 710 to 1,035 s each on 8 vCPUs (AMD EPYC).", "searches for saddles and their ends with a learned potential, and not DFT, 2 runs (166 atoms): 286 to 300 s each on one shared H100.", "r²SCAN+rVV10 search for saddles and their ends in the DFT code, with the learned potential PET-MAD choosing the steps, 2 runs (166 atoms): 10,638 to 13,377 s each on 16 vCPUs (Intel Xeon).", "first guesses at the step's saddles with the learned potential PET-MAD and D3(BJ) (166 atoms): 761 s on 16 vCPUs (AMD EPYC).", "relaxations with a learned potential, and not DFT (161 atoms): 47 s on one shared H100.", "checks of the proposed structures with the learned potential PET-MAD and D3(BJ) (166 atoms): 72 s on 8 vCPUs (AMD EPYC).", "rev-vdW-DF2 single point of a molecule in the DFT code, with a search for lower electronic states, 2 runs (5 atoms): 10 to 17 s each on 8 vCPUs (AMD EPYC).", "RPBE single point of a molecule in the DFT code, with a search for lower electronic states, 2 runs (5 atoms): 5 to 10 s each on 8 vCPUs (AMD EPYC).", "HSE06-D3(BJ) single point of a molecule in the DFT code, with a search for lower electronic states, 2 runs (5 atoms): 13 to 16 s each on 8 vCPUs (AMD EPYC).", "ωB97M-V single point of a molecule in the DFT code, with a search for lower electronic states, 2 runs (5 atoms): 40 to 56 s each on 8 vCPUs (AMD EPYC).", "rev-vdW-DF2 single point, with a search for lower electronic states, 5 runs (161 to 166 atoms): 32 to 127 s each on 16 vCPUs (AMD EPYC, Intel Xeon Platinum 8259CL).", "RPBE single point, with a search for lower electronic states, 5 runs (161 to 166 atoms): 24 to 77 s each on 16 vCPUs (AMD EPYC, AMD EPYC 9755, Intel Xeon, Intel Xeon Platinum 8488C).", "HSE06-D3(BJ) single point, with a search for lower electronic states, 5 runs (161 to 166 atoms): 14 to 15 s each on one H100.", "ωB97M-V single point, with a search for lower electronic states, 5 runs (161 to 166 atoms): 27 to 33 s each on one H100.", "r²SCAN+rVV10 force constants by finite differences in the DFT code, 5 runs (161 to 166 atoms): 613 to 1,546 s each on 16 vCPUs (AMD EPYC 9755, Intel Xeon 6975P-C, Intel Xeon Platinum 8488C).", "r²SCAN+rVV10 force constants by finite differences in the DFT code, 2 runs (5 atoms): 65 to 86 s each on 8 vCPUs (AMD EPYC).", "single points on a second search's paths with the learned potential PET-MAD and D3(BJ) (166 atoms): 131 s on 4 vCPUs (AMD EPYC)."]}